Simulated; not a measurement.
{"property": "core-level binding energies and their shifts (XPS)", "surface": "hydroxylated α-Al₂O₃(0001), with 15.3 bridging OH per nm²", "species": "AlMe3 (trimethylaluminium), adsorbed whole. Its Al is bonded to 1 O of the surface.", "structure_from": "r²SCAN+rVV10 in our DFT code relaxed it, after a search with a learned potential. It's the lowest structure found in which the adsorbate stays whole, and its reactions, which may lead lower, weren't searched for. In that functional it lies at -1.71 eV from the clean slab and the free adsorbate.", "series": ["Core levels after adsorption of the methylaluminium chlorides on hydroxylated α-Al₂O₃(0001), with 15.3 bridging OH per nm², changing the number of Cl", "Core levels after adsorption of compounds of Al on hydroxylated α-Al₂O₃(0001), with 15.3 bridging OH per nm², changing the ligands", "Core levels after adsorption of the compounds MMe3 on hydroxylated α-Al₂O₃(0001), with 15.3 bridging OH per nm², changing the central atom M", "Core levels after adsorption of AlMe3 on hydroxylated crystalline oxides, changing the oxide", "Core levels after adsorption of AlMe3 on hydroxylated Al₂O₃, changing its form and face", "Core levels after adsorption of AlMe3 on the metals, nitrides and oxides that meet in selective deposition, changing the surface", "Core levels after adsorption of AlMe3 on α-Al₂O₃(0001), changing how the surface is ended"], "slab": "The slab was cut from the bulk crystal, with 4 Al–O₃–Al layers, of which the lowest is held. Each outer Al was replaced by three H. Its back is bare and relaxed. Here its cell has 50 Al, 84 O, 30 H and 3 C in all, on 1.37 nm², which makes 0.73 of the added species per nm².", "definition": "A binding energy is the energy that takes one electron out of that atom's core shell, with the other electrons relaxed and the nuclei held, as in the main line of an X-ray photoelectron spectrum (XPS). It counts from the clean face's vacuum level, with the substrate's own lines held where they are on the clean face, as spectra are aligned in practice. A measured spectrum counts from the sample's Fermi level, and so lies several eV lower, so it's the distances between the lines here, the substrate's included, that compare with one. A shift is this line less the other, so that a positive one is a higher binding energy. Its initial-state part is the change in the depth of the shell's Kohn–Sham level without a hole, and its final-state part is the rest, which is negative where the hole is better screened. Satellites, multiplets and vibrations are left out.", "method": "Plane-wave PAW DFT in VASP 6.6.1, in r²SCAN, HSE06 and PBEsol, all on that one structure, with a cutoff of 450 eV, real-space projectors, Gaussian smearing of 0.05 eV, the Γ point, and the Coulomb kernel cut off across the vacuum. The PAW files are Al_GW, O, H and C. Each energy is the difference of two self-consistent total energies, with and without the hole (ΔSCF). The hole is spherical and has no spin, and the rest of the core is frozen. The runs have no spin. The electron leaves the slab. Our own classical correction turns the thin slab, with a hole in every cell, into a thick solid with one hole. It treats the hole as a charge in a layered dielectric (after Komsa and Pasquarello, Phys. Rev. Lett. 110, 095505, 2013), whose permittivity is the slab's own answer to a field in r²SCAN. With a hole the bands' fillings are held, with few or no empty bands, so VASP's warnings of too few bands and of their order are expected. The energy is minimised until a step gains under 3 meV, or for at most 16 steps (twice, if those still gain over 30), in PBEsol from the ground state's orbitals, and then in each other functional from the last one's. That aims at the state which grows out of the ground state, though where the hole pulls an empty level down, electrons can drift into it. Charges are Bader's, from critic2, and count the hole's own. They're only a rough guide to a shift, since a hole makes its atom's basin swell, and the border between two atoms of one element moves easily. So a species' gain of Bader electrons overstates what the hole draws from the slab, most of all where its atom is bonded to the surface. A bond here is a distance within about 0.4 Å of the sum of two covalent radii.", "scale": "The calculation gives only differences, so each functional is made to match one measured line of each element, which no shift depends on: Al 2p3/2 at 72.7 eV from the Fermi level in aluminium (as given by Preobrajenski et al., 2021), with HSE06 made to match r²SCAN on AlCl3 gas instead; C 1s at 290.84 eV in CH4 gas (as given by Wang and Chong, 2025); O 1s at 539.9 eV in H2O gas (as given by Ozaki et al., 2016). ", "known_errors": "Our lab check was on OH, water and small molecules on oxides, half of them on TiO₂. r²SCAN missed 14 measured shifts between two lines of one element in one sample by 0.30 eV on average, or 11% of their mean size (HSE06 by 0.31 eV and PBEsol by 0.29 eV), and by 1.1 at most, and had the right sign in 14 of the 14 of 0.2 eV or more. It missed 4 distances between lines of unlike elements by 0.34 eV on average, or 0.16% (HSE06 by 0.26 eV and PBEsol by 0.53 eV), and by 0.5 at most. That met our own marks. It had no case like this one, with such a species on this sort of substrate, so these values' errors may be larger. The scale of Al is set in a metallic crystal, and carries over to other materials less well. On such scales r²SCAN's binding energies of gases were off from measurements by -0.1 to +0.1 eV for Sn, -1.2 to -0.3 eV for Ti, -1.1 to -0.3 eV for Cr, +0.3 to +0.4 eV for Fe and +0.2 to +0.9 eV for Co (at most 0.3%), and no other element was tested. A distance between such a line and another element's has that error too, and shifts between like compounds should be surer. On the molecules by which we chose the PAW files, r²SCAN's shifts differed on average from those of all-electron PySCF, whose whole core relaxes, by 0.15 eV for Al (6%; 6 molecules; 0.09 eV in the final-state part alone), 0.05 eV for C (1%; 10 molecules; 0.03 eV in the final-state part alone) and 0.03 eV for O (2%; 8 molecules; 0.05 eV in the final-state part alone). In tests on a few insulators and semiconductors, a line moved by 0.03 eV on average and 0.16 at most with the holes twice as far apart, at the same coverage (21 holes, in PBEsol); by 0.03 eV on average and 0.10 at most with a thicker slab (9 holes, in PBEsol); by 0.01 eV on average and 0.08 at most with a finer k-mesh (15 holes, in PBEsol); by 0.03 eV on average and 0.13 at most with a cutoff of 600 eV and exact projectors (9 holes, in r²SCAN). Between our thin slabs of one compound, the distance of the substrate's own lines from each other varies by up to about 0.4 eV (0.7 in SrTiO₃). No shift of a surface species from a free molecule was checked against measurements, and such a one also has the error of the face's vacuum level. The lines are for this coverage, and include the field of the species in the other cells. In three PBEsol tests outside metals, a quarter of the coverage moved a line by 0.14 to 0.37 eV, or 14 to 27% of the species' change to the vacuum level. A line also depends on its structure: bonds 0.02 Å shorter moved one molecule's Hf 4f by 0.22 eV.", "substrate": {"about": "Its own lines are of a hole on one atom near the clean slab's middle, which is only 4 Å under its outermost atoms, moved by their initial-state shifts to the mean of that element's atoms there.", "binding_energy_eV": {"Al 2p3/2": {"r²SCAN": 77.52, "HSE06": 77.42, "PBEsol": 77.28}, "O 1s": {"r²SCAN": 534.24, "HSE06": 534.16, "PBEsol": 534.34}}, "standard_deviation_of_those_atoms'_levels_in_r²SCAN_eV": {"Al": 0.13, "O": 0.04}, "electronic_permittivity_in_the_slab's_middle_in_r²SCAN": 3.1, "change_of_the_vacuum_level_from_the_clean_face's_in_r²SCAN_eV": 0.75}, "lines": [{"line": "Al 2p3/2", "atom": "Al1", "which_is": "Al in AlMe3, bonded to 3 C, and to O of the surface", "atoms_like_it_with_itself": 1, "bond_lengths_ang": {"C": [1.99, 1.99, 2.0], "surface O": [1.93]}, "height_over_the_clean_face's_outermost_heavy_atom_ang": 2.1, "binding_energy_eV": {"r²SCAN": 76.88, "HSE06": 76.8, "PBEsol": 76.8}, "shifts": [{"from": "the substrate's own line", "eV": {"r²SCAN": -0.64, "HSE06": -0.62, "PBEsol": -0.48}, "initial-state_part_in_r²SCAN_eV": -0.74, "final-state_part_in_r²SCAN_eV": 0.1}, {"from": "free AlMe3's Al bonded to 3 C", "eV": {"r²SCAN": -2.46, "HSE06": -2.51, "PBEsol": -2.51}, "initial-state_part_in_r²SCAN_eV": -1.33, "final-state_part_in_r²SCAN_eV": -1.13}], "in_r²SCAN": {"bader_charge_without_and_with_the_hole_e": [2.33, 2.42], "species'_gain_of_bader_electrons_with_the_hole": 0.16, "correction_for_the_hole's_images_already_included_eV": 2.51}}, {"line": "C 1s", "atom": "C2", "which_is": "C in AlMe3, bonded to 3 H and Al", "atoms_like_it_with_itself": 3, "bond_lengths_ang": {"H": [1.1, 1.1, 1.1], "Al": [2.0]}, "height_over_the_clean_face's_outermost_heavy_atom_ang": 2.7, "binding_energy_eV": {"r²SCAN": 287.64, "HSE06": 287.64, "PBEsol": 287.74}, "shifts": [{"from": "free AlMe3's C bonded to 3 H and Al", "eV": {"r²SCAN": -1.82, "HSE06": -1.84, "PBEsol": -1.81}, "initial-state_part_in_r²SCAN_eV": -0.88, "final-state_part_in_r²SCAN_eV": -0.94}], "in_r²SCAN": {"bader_charge_without_and_with_the_hole_e": [-0.71, -1.35], "species'_gain_of_bader_electrons_with_the_hole": 0.08, "range_of_the_like_atoms'_initial-state_shifts_from_this_one_eV": [-0.14, 0.01], "correction_for_the_hole's_images_already_included_eV": 2.57}}, {"line": "O 1s", "atom": "O3", "which_is": "surface O bonded to H and 2 Al, and to Al of the species", "atoms_like_it_with_itself": 1, "bond_lengths_ang": {"H": [0.99], "Al": [1.9, 2.17], "species Al": [1.93]}, "hydrogen_bonds": ["donated to O, 2.03 Å from the H", "donated to O, 2.05 Å from the H"], "height_over_the_clean_face's_outermost_heavy_atom_ang": 0.2, "binding_energy_eV": {"r²SCAN": 536.41, "HSE06": 536.33, "PBEsol": 536.34}, "shifts": [{"from": "the substrate's own line", "eV": {"r²SCAN": 2.17, "HSE06": 2.17, "PBEsol": 2.0}, "initial-state_part_in_r²SCAN_eV": 1.71, "final-state_part_in_r²SCAN_eV": 0.46}], "in_r²SCAN": {"bader_charge_without_and_with_the_hole_e": [-1.56, -1.0], "correction_for_the_hole's_images_already_included_eV": 2.29}}], "agreement_of_the_functionals": {"shifts_whose_sign_they_agree_on": 4, "shifts_whose_sign_they_disagree_on": 0, "their_mean_span": "0.10 eV, or 6% of the shifts' mean size"}, "clean_face's_top_atoms'_binding_energies_in_r²SCAN_eV": ["O bonded to H and 2 Al, 0.0 Å deep: 535.89", "Al bonded to 6 O, 0.9 Å deep: 77.47", "Al bonded to 6 O, 1.2 Å deep: 77.80", "O bonded to 4 Al, 2.2 Å deep: 534.48"], "structure": {"about": "In Å, with z along the outward normal. The atoms with lines are numbered, and the rest of the species and the slab's nearest atoms follow.", "cell_ang": [[12.576, 0.0, 0.0], [-6.288, 10.891, 0.0], [0.0, 0.0, 21.0]], "atoms": ["Al1 0.00 0.00 0.00", "C2 -1.86 -0.29 0.66", "O3 0.09 0.10 -1.93", "H -1.71 -0.30 1.75", "H -2.32 -1.27 0.42", "H -2.63 0.48 0.50", "C 0.66 1.76 0.67", "H 0.65 1.70 1.76", "H 0.06 2.64 0.42", "H 1.70 1.97 0.40", "C 1.17 -1.45 0.70", "H 1.01 -1.43 1.79", "H 0.97 -2.49 0.41", "H 2.25 -1.30 0.59", "H 0.82 0.74 -2.08", "H -2.39 -0.16 -1.26", "Al 0.41 -1.43 -3.01", "H 2.10 -1.75 -1.26", "H 1.20 2.89 -1.25", "H -0.34 -2.81 -1.26", "Al -1.44 0.67 -3.36", "H -1.46 1.96 -1.21", "H 3.18 0.30 -1.26", "O -1.63 2.12 -2.14", "O -2.55 -0.31 -2.20", "O -0.97 -0.93 -4.22", "O -0.72 -2.51 -2.09", "O 1.95 -1.90 -2.19", "O 1.51 -0.45 -4.23", "H -2.85 -2.38 -2.07", "O 1.04 2.78 -2.19", "O 2.84 0.58 -2.11", "O -0.22 1.79 -4.24", "H 1.64 -3.93 -2.08", "H -4.85 -1.24 -1.26", "O 0.88 -4.54 -2.10", "O -3.61 -2.99 -2.09", "O 3.58 3.23 -2.09"]}, "run_times": ["the ground state of a slab in VASP, in PBEsol and then r²SCAN and then HSE06, with its answer to a field (167 atoms): 1,521 s on 16 vCPUs (AMD EPYC).", "a core hole of a slab in VASP, in PBEsol and then r²SCAN and then HSE06, 3 runs (167 atoms): 875 to 1,204 s each on 16 vCPUs (AMD EPYC)."]}